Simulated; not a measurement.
{"formula": "Y2ScCu2", "space_group": "P4/mbm", "property": "orbital make-up of the electronic states", "method": {"name": "r²SCAN, with Löwdin's projections of the states", "program": "our DFT code", "known_error": "In our tests on 61 crystals, our DFT code and VASP agreed within 0.05 eV on a centre and 1 point on a share nine times in ten, but another choice of orbitals often changes a share by 10 to 60% of itself, and typically moves a centre by 0.1 eV, or by 0.3 for an early metal's d and 0.7 for a metal's p."}, "notes": ["Our DFT code projects the states on free atoms' orbitals, made orthogonal by Löwdin's method, and our own script averages over energy, so counts and shares are approximate.", "A shell's centre is the mean energy of the middle 80% of its filled states, over all its element's atoms, and its marks are the means around their 10% and 90% points. Its count includes its share of the bonds, so a formally empty shell has one too.", "Energies are from the Fermi level, and states are counted down to −12 eV, or −17 for Y 4d and Sc 3d. A shell may have gaps between its marks, so its centre is a mean and needn't be a level. Weight in a distant band can pull a mark far out, and the centre too.", "Densities of states are of both spins, and are converged to about 5%, except beside narrow peaks and in dips. Those at the Fermi level are averaged over about 0.1 eV, so beside a steep edge they take in its tail.", "The rest of the states lies in shells that aren't named, such as most elements' outer s, or in no orbital, as between the atoms. Most metals' empty p shells aren't projected on, so their neighbours' counts and shares take in part of that weight.", "The d shells of Y and Sc are wide enough to take in part of the neighbours' states, so their weight in the filled states and at the Fermi level can be too high.", "The remaining notes are on the crystal's structure and ground state.", "r²SCAN can give a metal moments that are too large, or that the real one lacks, and can choose the wrong order."], "caution": "The crystal's structure or ground state is in some doubt; see the notes after the results.", "values": {"filled_shells": {"Y 4d": {"electrons_per_atom": 2.3, "centre_eV": -1.7, "lower_mark_eV": -3.9, "upper_mark_eV": -0.2}, "Sc 3d": {"electrons_per_atom": 1.7, "centre_eV": -1.02, "lower_mark_eV": -3.3, "upper_mark_eV": -0.1}, "Cu 3d": {"electrons_per_atom": 9.7, "centre_eV": -3.32, "lower_mark_eV": -3.7, "upper_mark_eV": -2.9}}, "states_at_the_fermi_level_per_eV_per_atom": 0.97, "mean_states_per_eV_per_atom_in_ranges_from_the_fermi_level": {"−1.5 to 0 eV": 0.7, "−0.3 to 0 eV": 1.15, "0 to 0.3 eV": 1.25, "0 to 1.5 eV": 1.22}, "shares_at_the_fermi_level_percent": {"Y 4d": 45, "Sc 3d": 28, "Cu 3d": 3, "the rest": 24}, "states_at_the_fermi_level_per_eV_per_atom_of_its_element": {"Y 4d": 1.09, "Sc 3d": 1.35, "Cu 3d": 0.072}}, "structure": {"cell": {"a": 7.707, "c": 3.74}, "sites": [["Y", "4g", 0.1672, 0.6672, 0], ["Sc", "2b", 0, 0, 0.5], ["Cu", "4h", 0.3752, 0.8752, 0.5]], "relaxed_in": "r²SCAN", "starting_structure": "a calculated one from the Alexandria database"}, "ground_state": {"method": "r²SCAN", "program": "our DFT code", "energy_above_hull_meV_per_atom": 69, "magnetic_order": "ferromagnetic", "kind_of_order_is_decided_in_this_method": false}, "notes_on_the_results": {"notes": ["Within 1.5 eV of the Fermi level the density of states, per eV and atom and averaged over about 0.1 eV, is highest (1.50) at +0.90 eV. It stays above half of that from −0.47 to +1.43 eV. Within 1.5 eV of the Fermi level it is lowest (0.39) at the lower end of that range.", "The remaining notes are on the crystal's structure and ground state.", "Started from a learned potential's guess instead, DFT relaxes the crystal into another form, with space group P4/mbm and 22.05 Å³ per atom, which is 17 meV per atom lower, and which the energy above the hull doesn't count."]}, "run_times": {"this_property": ["Our DFT code, r²SCAN single point with density of states (10 atoms, 250 k-points, 1,458-point k-mesh for the density of states, spin-polarised): 57 s on 16 vCPUs (AMD EPYC)."]}}